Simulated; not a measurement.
{"step": "CoCp2* → Co(cyclo[CCHCHCHCH])(Cp)* + H*", "covered_by": "H*, 16 in the cell, or 10.2 a nm²", "abbreviations": {"Cp": "cyclopentadienyl, C5H5"}, "face": "CoSi(100)", "about": "Part of a network of reactions for the thermal atomic layer deposition of CoSi on itself. The slab was cut from the crystal at rev-vdW-DF2's lattice (a = 4.419 Å), and is 7.5 Å thick, with its lowest 50% of atoms held and Co and Si outermost. In rev-vdW-DF2 it had the lowest surface energy, by only 1 to 3%, of 29 endings of 6 low-index faces that aren't polar, each in its smallest cell, at chemical potentials midway between those of the film's equilibria with its two neighbouring solids. In rev-vdW-DF2's tests of this slab with Cl, CO and an adatom, a finer k-mesh than the energies' moved an energy of adsorption by up to 0.008 eV (0.5%), a wider cell (where the site was the same) by 0.005 eV (0.3%), and more held layers by 0.01 eV (0.7%), where the percentages are of those energies' mean size. The clean slab has no moment in rev-vdW-DF2, but r²SCAN+rVV10 has a magnetic state that is 20 meV an atom lower, which isn't used.", "method": "Plane-wave PAW DFT in our DFT code. rev-vdW-DF2 made the structures and vibrations, from starts that learned potentials proposed, and r²SCAN+rVV10, optB88-vdW and RPBE are single points on those structures. optB88-vdW is close kin to rev-vdW-DF2, so their agreement shows little. RPBE has no dispersion, so it binds large fragments too weakly, to the slab and to each other. A star marks what is adsorbed. Energies are electronic, with no zero-point energy unless they say so. PET-MAD ran with D3 dispersion. The slab is Co64Si64, with its lowest 64 atoms held, in a cell of 1.56 nm² by 27.5 Å, with a dipole correction. Its k-mesh is 2×2 shifted for structures and 2×2 shifted for energies, which are extrapolated from a Gaussian smearing of 0.2 eV. Each energy had a search for lower electronic states. rev-vdW-DF2's also tested for a magnet, and the other methods have spin only where it found one. In a bond or a structure the slab's atoms are marked (s) and the layer's (l), and z is from the slab's highest atom under the layer alone. Atoms count as bonded within 1.22 times the sum of their covalent radii plus 0.1 Å, and hollows of different stacking aren't told apart. Wavenumbers are with the slab held still, so by the reduced mass the stretch of a bond to one of its atoms is too low, by up to about half where that atom is much the lighter. The layer is held still too, so the stretch of a heavy atom's bond to one of its light atoms can be several times too low. The layer's copies are spectators, and whatever the equation names is added to them. Every structure has that same count, which stay whole on the slab but are arranged anew, and its energy is taken against the layer alone, as its own search arranged it, which needn't be the lowest way. What is added can squeeze the spectators into the rest of a small cell, which can cost more than on a wide face at this coverage. Only a metal atom that is added, bare or in a complex, may bond to spectators, and not if one of its ligands is their like. Any other bond to one counts as another species, and so as another step. Whether such a layer would form, or last at a process's temperature, isn't tested here. Each reactant and product is at its lowest found, in a cell of its own with the whole layer. But CoCp2* was sought by landing the free molecule, so a lower form may lie behind a barrier. A path may pass through such a form, and the values still count from the given one.", "the_layer_alone_in_rev-vdW-DF2": {"copies_by_their_bonds": {"H to 1 Co": 8, "H to 1 Co and 1 Si": 8}}, "search": "The learned potential PET-MAD began 18 scans and 40 guesses with the bonds half made, tried tops in 64 further arrangements of the spectators, and refined the lowest. DFT tried 3 of its lowest paths, and a lower one may exist. Moves between sites, of the spectators too, are taken to be faster than the step.", "known_errors": ["Against 15 barriers of small molecules on Ru, Rh, Ir and NiAl, derived from measurements (three are those of functionals that match molecular beams, one of them RPBE), the mean absolute error was 0.41 eV (46% of the mean size) in rev-vdW-DF2, 0.50 (55%) in r²SCAN+rVV10, 0.35 (39%) in optB88-vdW and 0.16 (18%) in RPBE. On average rev-vdW-DF2 put the 7 from the gas 0.56 eV (77%) too low, the 5 splittings on the surface 0.29 eV (31%) too low and the 3 recombinations 0.28 eV (22%) too high. In rev-vdW-DF2, 29 differences between them of over 0.2 eV (0.87 on average) were 58% off, and 86% had the right sign. So rev-vdW-DF2 missed our pass mark (0.2 eV and 25%, with differences under 50% off and 85% right in sign). RPBE met it. Trends between faces are barely tested. No measured case had a halogen, a precursor or a large ligand, or was on Mo or a silicide.", "In all 26 whole reactions that were checked against tabulated enthalpies (of metal halides, carbonyls and RuO₄), all four methods put the way from the gaseous precursor to the film too far uphill, by a mean 1.6 to 1.9 eV a molecule (47% to 57% of the mean size). Their spread doesn't show this error, and how it's shared among the steps is unknown.", "That check is of clean faces. Among spectators only two values were checked, water's binding among O on Ru and CO's barrier to burning among O on Rh (with 0.44 of a layer, against the measured 0.5), and the mean absolute error was 0.18 eV (20% of the mean size) in rev-vdW-DF2, 0.33 (37%) in r²SCAN+rVV10, 0.18 (21%) in optB88-vdW and 0.27 (30%) in RPBE. These are too few for a pass.", "A lower arrangement may exist. A fragment that is no step's reactant has seldom had such a start.", "Of 161 random states and tops on covered faces, a search twice as long from another seed found one lower by over 0.1 eV for 29 (18%), by 1.12 eV at most, and only a higher one for 25. It found one for 1 of the 2 that had none.", "In 14 random cases with no spin in the narrower cells, VASP's r²SCAN+rVV10 gave the saddles' heights over their two ends within 0.008 eV of this program's on average (1.0% of their mean size), and 0.04 eV at worst."], "outcome": "The top is a saddle that was converged on DFT's forces, with a negative curvature along its mode. DFT relaxations from its two sides gave the structures before and after it. Those could stop at 0.05 eV/Å, so either may be a shelf and no true minimum.", "top_above_the_reactants_eV": {"covered": {"rev-vdW-DF2": 0.44, "r²SCAN+rVV10": 0.39, "optB88-vdW": 0.6, "RPBE": 1.03, "range": "0.64 eV, 104% of their mean size (0.21 eV without RPBE)"}, "clean": {"rev-vdW-DF2": 0.2, "r²SCAN+rVV10": 0.09, "optB88-vdW": 0.24, "RPBE": 0.39}}, "top_above_the_free_molecule_eV": {"covered": {"rev-vdW-DF2": -0.78, "r²SCAN+rVV10": -0.77, "optB88-vdW": -0.73, "RPBE": 0.7, "range": "1.48 eV, 199% of their mean size (0.05 eV without RPBE)", "signs": "differ, but only by RPBE's"}, "clean": {"rev-vdW-DF2": -1.21, "r²SCAN+rVV10": -1.25, "optB88-vdW": -1.16, "RPBE": 0.11}}, "rise_of_the_top_from_the_clean_face_eV": {"rev-vdW-DF2": 0.43, "r²SCAN+rVV10": 0.47, "optB88-vdW": 0.44, "RPBE": 0.58, "range": "0.15 eV, 31% of their mean size (0.04 eV without RPBE)", "signs": "agree"}, "rates": {"about": "By transition-state theory, at kT/h over the highest in free energy of the top and the two sides, with no tunnelling, diffusion or count of equivalent paths. Where two fragments meet, a constant is per site, and is to be multiplied by both coverages. The adsorbate's atoms vibrate harmonically on a rigid slab, with imaginary modes and those under 50 cm⁻¹ raised to that, which understates the entropy of what is loosely bound. They leave out the layer's own vibrations and the entropy of its arrangements. The products apart have no energy here, so no rise to them is counted.", "°C": [200, 300, 400], "forward": {"rev-vdW-DF2_zero_point_change_to_the_top_eV": -0.12, "rev-vdW-DF2_prefactor_over_the_top_at_300_°C_per_s": "1.1e+12", "log10_rate_constant_per_s": {"rev-vdW-DF2": [8.6, 9.2, 9.6], "r²SCAN+rVV10": [9.1, 9.6, 10.0], "optB88-vdW": [6.9, 7.8, 8.5], "RPBE": [2.3, 4.0, 5.3], "range": [6.8, 5.6, 4.7], "range_without_RPBE": [2.2, 1.8, 1.5]}}, "from_the_gas": {"about": "Of an ideal gas that is trapped at every collision, and then either leaves or takes this step, on 15 sites a nm². It assumes a free way to where the path begins, which may be a ready hole in the layer, so the real chance may be orders of magnitude lower.", "collisions_per_site_and_s_at_10_Pa": [5900.0, 5300.0, 4900.0], "log10_chance_per_collision_if_the_way_in_is_free": {"rev-vdW-DF2": [0.0, 0.0, -0.2], "r²SCAN+rVV10": [0.0, 0.0, -0.2], "optB88-vdW": [0.0, -0.1, -0.4], "RPBE": [-13.1, -11.7, -10.8], "range": [13.1, 11.7, 10.6], "range_without_RPBE": [0.0, 0.1, 0.2]}}}, "in_rev-vdW-DF2": {"apart": {"CoCp2*": "it lies clear of the slab", "H*": "H to 1 Co"}, "along_the_path": {"before": {"eV_against_the_top_on_the_structures_mesh": -0.13, "parting_C18–H19_Å": 1.18, "bonded": "C to 1 Co; H to 1 Co"}, "top": {"eV_against_the_top_on_the_structures_mesh": 0.0, "parting_C18–H19_Å": 1.56, "bonded": "C to 1 Co; H to 1 Co"}, "after": {"eV_against_the_top_on_the_structures_mesh": -0.3, "parting_C18–H19_Å": 2.26, "bonded": "C to 1 Co; H to 1 Co and 1 Si"}}, "at_the_top": {"bonds_to_the_slab_Å": {"C18–Co(s)": [1.92], "H19–Co(s)": [1.49]}, "own_bonds_Å": {"Co1–C2": 2.05, "Co1–C4": 2.04, "C2–C4": 1.43, "Co1–C6": 2.06, "C4–C6": 1.43, "Co1–C8": 2.06, "C6–C8": 1.43, "Co1–C10": 2.04, "C2–C10": 1.43, "C8–C10": 1.43, "Co1–C12": 2.02, "Co1–C14": 2.02, "C12–C14": 1.43, "Co1–C16": 2.04, "C14–C16": 1.43, "Co1–C18": 2.16, "C16–C18": 1.45, "Co1–C20": 2.04, "C12–C20": 1.43, "C18–C20": 1.45}, "bader_charge_e": 0.3, "bader_charges_e": {"Co1": 0.7, "C2": -0.1, "C4": -0.1, "C6": -0.09, "C8": -0.09, "C10": -0.1, "C12": -0.1, "C14": -0.09, "C16": -0.11, "C18": -0.17, "C20": -0.11}, "work_function_eV": {"the_layer_alone": 4.95, "with_it": 3.36}, "wavenumbers_cm-1": "674i 26 34 48 57 78 160 162 221 224 309 358 382 392 419 436 483 560 566 571 574 803 813 815 825 829 830 836 848 863 888 896 904 916 991 998 1001 1016 1040 1042 1048 1107 1111 1168 1242 1274 1330 1339 1343 1372 1389 1401 1408 1978 3108 3114 3117 3126 3128 3138 3140 3145 3155", "to_the_nearest_spectators_Å": ["H21–H(l) 2.28", "H17–H(l) 2.50", "H9–H(l) 2.52"], "structure_Å": "Co1 0.00 0.00 3.82; C2 -0.66 -0.53 5.69; H3 -0.24 -0.15 6.62; C4 -0.19 -1.68 4.97; H5 0.63 -2.33 5.26; C6 -0.98 -1.81 3.78; H7 -0.86 -2.56 3.00; C8 -1.92 -0.73 3.76; H9 -2.63 -0.53 2.96; C10 -1.71 0.06 4.93; H11 -2.25 0.97 5.18; C12 1.87 0.76 3.83; H13 2.60 0.61 4.62; C14 0.90 1.80 3.75; H15 0.76 2.60 4.47; C16 0.13 1.60 2.56; H17 -0.71 2.21 2.24; C18 0.66 0.47 1.82; H19 -0.27 -0.68 1.35; C20 1.69 -0.08 2.68; H21 2.26 -0.99 2.47; Co(s) 0.17 -0.09 0.05; H(l) 3.59 -2.33 1.19; H(l) -2.92 1.98 1.10; H(l) -2.90 -2.39 1.28"}}, "notes": ["CoCp2* is bound differently on the clean face (C to 1 Co (×2)), so the two faces' values are of unlike states."], "doubts": ["The barrier to getting through the layer from the gas has no estimate here, and may be what limits this step.", "Some of these results are doubtful; see the notes after them."], "notes_on_the_results": {"doubts": ["CoCp2* has a moment, but r²SCAN+rVV10 would make the whole slab a magnet. So that method ran without spin, and its energy includes rev-vdW-DF2's change with spin, of -0.01 eV.", "CoCp2* has no bond to the surface, but a Bader charge of +0.58 e in rev-vdW-DF2. The energy of such a transfer of charge depends on the cell's area, and these functionals tend to overstate it.", "CoCp2* on the clean face has a moment, but r²SCAN+rVV10 would make the whole slab a magnet. So that method ran without spin, and its energy includes rev-vdW-DF2's change with spin, of -0.00 eV."]}, "run_times": ["a search for a fragment's layers with the learned potential PET-MAD (165 atoms): 6,448 s on 16 vCPUs (Intel Xeon).", "anneals by molecular dynamics, and relaxations with a learned potential, and not DFT (144 atoms): 47 s on one shared H100.", "relaxations with a learned potential, and not DFT (144 atoms): 1 s on one shared H100.", "rev-vdW-DF2 relaxation of a slab in our DFT code, 4 runs (144 atoms): 123 to 362 s each on 16 vCPUs (AMD EPYC, Intel Xeon).", "rev-vdW-DF2 single point on a slab in our DFT code, with a search for lower electronic states, 4 runs (144 to 165 atoms): 45 to 1,797 s each on 16 vCPUs (AMD EPYC).", "a search for a fragment's poses with the learned potential PET-MAD (149 atoms): 1,443 s on 16 vCPUs (AMD EPYC).", "a search for a step's saddles with the learned potential PET-MAD, 2 runs (149 to 165 atoms): 1,020 to 4,242 s each on 16 vCPUs (AMD EPYC, Intel Xeon).", "a search for a fragment's poses among spectators with the learned potential PET-MAD (165 atoms): 752 s on 16 vCPUs (Intel Xeon).", "rev-vdW-DF2 search for a saddle and its ends in our DFT code, with the learned potential PET-MAD choosing the steps (165 atoms): 1,643 s on 16 vCPUs (AMD EPYC).", "r²SCAN+rVV10 single point on a slab in our DFT code, with a search for lower electronic states, 2 runs (144 to 165 atoms): 218 to 250 s each on 16 vCPUs (AMD EPYC).", "optB88-vdW single point on a slab in our DFT code, with a search for lower electronic states, 2 runs (144 to 165 atoms): 55 to 72 s each on 16 vCPUs (AMD EPYC).", "RPBE single point on a slab in our DFT code, with a search for lower electronic states, 2 runs (144 to 165 atoms): 41 to 66 s each on 16 vCPUs (AMD EPYC, Intel Xeon).", "rev-vdW-DF2 force constants of an adsorbate by finite differences in our DFT code, 4 runs (165 atoms): 1,035 to 4,227 s each on 16 vCPUs (AMD EPYC, Intel Xeon)."]}